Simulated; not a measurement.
{"formula": "Pd5HgSe", "space_group": "P4/mmm", "property": "electric field gradients and quadrupole couplings", "method": {"name": "r²SCAN", "program": "dft", "known_error": "These runs use's own PAW data, which differ from the ground state's."}, "notes": ["The gradients are for atoms at rest. Vzz is the tensor's principal value of largest size. A coupling is the size of eQVzz/h, for the isotope's tabulated quadrupole moment Q (Stone, IAEA, INDC(NDS)-0833, 2021). A site's number counts its element's sites in the structure's order.", "Spin–orbit coupling is left out, which can move the gradients at and beside Hg. In our tests it moved some heavy elements' by next to nothing, and Bi's in Bi₂Se₃ by over half.", "We haven't compared a gradient at Hg with measurement, so the known error doesn't cover it."], "caution": "Some of these results are doubtful; see the notes after them.", "values": {"sites": {"Pd1": {"Vzz_1e21_V_per_m2": null}, "Pd2": {"Vzz_1e21_V_per_m2": null}, "Hg": {"Vzz_1e21_V_per_m2": -0.79, "asymmetry": 0.0, "Vzz_axis": "along c", "isotope": "201Hg", "quadrupole_coupling_size_MHz": 7.35, "highest_NQR_line_MHz": 3.67}, "Se": {"Vzz_1e21_V_per_m2": null}}}, "structure": {"cell": {"a": 4.041, "c": 7.104}, "sites": [["Pd", "1a", 0, 0, 0], ["Pd", "4i", 0, 0.5, 0.2859], ["Hg", "1c", 0.5, 0.5, 0], ["Se", "1b", 0, 0, 0.5]], "relaxed_in": "r²SCAN", "starting_structure": "a calculated one from the Materials Project"}, "ground_state": {"method": "r²SCAN", "program": "dft", "energy_above_hull_meV_per_atom": 0, "magnetic_order": "none"}, "notes_on_the_results": {"notes": ["In 10²¹ V/m², Vzz comes out as −0.57 (asymmetry 0.00) at Pd1 and −2.89 (asymmetry 0.01) at Pd2. That isn't given as a value, since it's what is left of large parts that cancel, on which our codes have disagreed.", "In 10²¹ V/m², Vzz comes out as −0.38 (asymmetry 0.00) at Se. That isn't given as a value, since it changes much with the k-points."]}, "run_times": {"this_property": ["r²SCAN single point with electric field gradients (7 atoms, 3,136 k-points): 2.5 min on 4 vCPUs (Intel Xeon).", "r²SCAN single point with electric field gradients on a coarser k-mesh as a check (7 atoms, 1,536 k-points): 1.8 min on 4 vCPUs (Intel Xeon).", "Together these used 17 vCPU-minutes."]}}